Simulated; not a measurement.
{"formula": "Ba2CuZnCr2F14", "space_group": "C2/c", "property": "orbital make-up of the electronic states", "method": {"name": "r²SCAN+U (U = 3 eV on Cu and 1 eV on Cr), with Löwdin's projections of the states", "program": "our DFT code", "known_error": "In our tests on eleven compounds of Cr to Ni, VASP's U, which acts on other orbitals than our DFT code's, gave the d states 1 to 9 points more of the valence edge, in one made the lowest empty state another band's, and moved the d states' centre up by up to 0.4 eV and the anion's p down by up to 0.6 in the five where those were compared, while another choice of orbitals often changes a share by 10 to 60% of itself."}, "notes": ["Our DFT code projects the states on free atoms' orbitals, made orthogonal by Löwdin's method, and our own script averages over energy, so counts and shares are approximate.", "A shell's centre is the mean energy of the middle 80% of its filled states, over all its element's atoms, and its marks are the means around their 10% and 90% points. Its count includes its share of the bonds, so a formally empty shell has one too.", "What a shell has below the lowest energy that is counted, as in the 2s bands of N, O and F, is left out, so its count can be short.", "In our tests against measurement (in arXiv:1505.05245 and arXiv:2007.11150), r²SCAN put the d states of Zn and Cd 1.6 to 3.2 eV too high.", "Energies are from the valence-band top, and states are counted down to −12 eV, or −17 for Ba 5p and Zn 3d. A shell may have gaps between its marks, so its centre is a mean and needn't be a level. Weight in a distant band can pull a mark far out, and the centre too.", "The U lowers the filled states of the shell that it acts on and raises the empty ones, so these figures depend on its size.", "The shares of the highest filled and the lowest empty state are means over any states that are degenerate with them. Those within 0.3 eV can differ, since a flatter band nearby can outweigh that state.", "The rest of the states lies in shells that aren't named, such as most elements' outer s, or in no orbital, as between the atoms. Most metals' empty p shells aren't projected on, so their neighbours' counts and shares take in part of that weight.", "The empty d shell of Ba is projected on for the shares, and not for the counts.", "The d shell of Ba is wide enough to take in part of the neighbours' states, so its weight in the filled states can be too high.", "These states are calculated without spin–orbit coupling, which would split Ba 5p.", "The remaining notes are on the crystal's structure and ground state.", "In our tests on five chlorides and bromides, the gap in r²SCAN with a U was up to 1.5 eV too narrow. We have tested no fluoride, whose gap may be several eV too narrow.", "r²SCAN+U can choose the wrong magnetic order, or give one to a crystal that really has none."], "caution": "The crystal's structure or ground state is in some doubt; see the notes after the results.", "structure": {"cell": {"a": 13.933, "b": 5.177, "c": 14.393, "beta": 91.14}, "sites": [["Ba", "8f", 0.1862, 0.4359, 0.1201], ["Cu", "4a", 0, 0, 0], ["Zn", "4e", 0, 0.9481, 0.25], ["Cr", "8f", 0.1186, 0.4922, 0.3734], ["F", "8f", 0.0053, 0.3873, 0.6629], ["F", "8f", 0.0516, 0.0655, 0.1219], ["F", "8f", 0.0764, 0.3108, 0.4827], ["F", "8f", 0.1111, 0.1989, 0.291], ["F", "8f", 0.1343, 0.2125, 0.9527], ["F", "8f", 0.1694, 0.3034, 0.7759], ["F", "8f", 0.2462, 0.4105, 0.4107]], "relaxed_in": "r²SCAN+U (U = 3 eV on Cu and 1 eV on Cr)", "starting_structure": "a calculated one from the Materials Project"}, "values": {"filled_shells": {"Ba 5p": {"electrons_per_atom": 6.0, "centre_eV": -10.28, "lower_mark_eV": -10.4, "upper_mark_eV": -8.9}, "Cu 3d": {"electrons_per_atom": 9.1, "centre_eV": -3.4, "lower_mark_eV": -5.8, "upper_mark_eV": -1.5}, "Zn 3d": {"electrons_per_atom": 10.0, "centre_eV": -4.49, "lower_mark_eV": -5.6, "upper_mark_eV": -2.7}, "Cr 3d": {"electrons_per_atom": 3.9, "centre_eV": -2.03, "lower_mark_eV": -5.2, "upper_mark_eV": -0.1}, "F 2p": {"electrons_per_atom": 5.7, "centre_eV": -3.61, "lower_mark_eV": -5.4, "upper_mark_eV": -2.1}}, "shares_within_0.3_eV_of_the_valence_band_top_percent": {"Cr 3d": 68, "F 2p": 27, "Cu 3d": 1, "Ba 5d": 1, "the rest": 3}, "shares_within_0.3_eV_of_the_conduction_band_bottom_percent": {"Cu 3d": 77, "F 2p": 16, "Cr 3d": 3, "the rest": 4}, "shares_of_the_highest_filled_state_percent": {"Cr 3d": 63, "F 2p": 32, "Cu 3d": 3, "the rest": 3}, "shares_of_the_lowest_empty_state_percent": {"Cu 3d": 76, "F 2p": 16, "Cr 3d": 4, "the rest": 4}, "other_spins_edge_below_the_valence_band_top_eV": 1.45, "other_spins_edge_above_the_conduction_band_bottom_eV": 2.5, "top_and_bottom_have_opposite_spins": false}, "ground_state": {"method": "r²SCAN+U", "program": "our DFT code", "energy_above_hull_meV_per_atom": 16, "magnetic_order": "ferrimagnetic", "kind_of_order_is_decided_in_this_method": false}, "notes_on_the_results": {"notes": ["The highest energy at which Ba 5p holds most of the states is −10.11 eV, and the next band begins 3.25 eV above that.", "The remaining notes are on the crystal's structure and ground state.", "The magnetic order is undecided, since the lowest states are too close to rank with confidence.", "The electrons with a U may settle in several states, and this is the lowest that a search found in this cell."]}, "run_times": {"this_property": ["Our DFT code, r²SCAN+U single point with density of states, 2 runs (40 atoms, 75 k-points, 576-point k-mesh for the density of states, spin-polarised): 6.2 to 7.0 min each on 16 vCPUs (AMD EPYC).", "Of these, the runs added for the analysis of the shells (methods run: r²SCAN+U) used 1.9 vCPU-hours.", "Of these, the runs added for the analysis of the band edges (methods run: r²SCAN+U) used 99 vCPU-minutes.", "A calculation may also rest on runs that weren't added for it."]}}